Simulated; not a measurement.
{"formula": "Cs3CePu2Te6", "space_group": "C2/m", "property": "band gap", "method": {"name": "HSE06, without phonons or spin–orbit coupling", "program": "dft", "known_error": "We have no test on such magnets, and in our tests on four magnetic dioxides of actinides HSE06 missed the measured gap by 0.3 eV on average."}, "notes": ["The least direct gap is taken within one spin.", "Spin–orbit coupling, which is left out, splits a partly filled f shell, and may change this gap markedly.", "Coordinates of k are in the reciprocal axes of the conventional cell.", "The remaining notes are on the crystal's structure and ground state.", "r²SCAN leaves the 4f electron of trivalent Ce at the Fermi level, which can make an insulator a metal. A partly filled 4f shell has several states in r²SCAN, and a calculation can end in one that is up to 0.1 eV per atom above the lowest.", "A partly filled 5f shell has several states in r²SCAN, and a calculation can end in one that is up to 0.1 eV per atom above the lowest, with another gap and another ranking of the magnetic orders.", "r²SCAN+rVV10 can choose the wrong magnetic order, or give one to a crystal that really has none."], "caution": "The crystal's structure or ground state is in some doubt; see the notes after the results.", "structure": {"cell": {"a": 8.089, "b": 13.893, "c": 9.212, "beta": 106.93}, "sites": [["Cs", "2a", 0, 0, 0], ["Cs", "4g", 0, 0.3351, 0], ["Ce", "2d", 0, 0.5, 0.5], ["Pu", "4h", 0, 0.1668, 0.5], ["Te", "4i", 0.2275, 0, 0.6932], ["Te", "8j", 0.2332, 0.3312, 0.6945]], "relaxed_in": "r²SCAN+rVV10", "starting_structure": "a calculated one from the Alexandria database"}, "values": {"band_gap_eV": 1.62, "gap_type": "indirect", "valence_top_at": "Γ", "conduction_bottom_at": "zone-boundary point k = (0, 1, 0)", "least_direct_gap_eV": 1.79, "least_direct_gap_at": "Γ", "band_gap_with_spin_orbit_eV": null}, "ground_state": {"method": "r²SCAN+rVV10", "program": "dft", "energy_above_hull_meV_per_atom": 0, "band_gap_eV": 0.35, "band_gap_with_spin_orbit_eV": 0.42, "magnetic_order": "ferromagnetic", "kind_of_order_is_decided_in_this_method": false}, "notes_on_the_results": {"notes": ["Both edges belong to the majority spin.", "HSE06 with spin–orbit coupling isn't set up here for magnets. The change that the coupling makes in r²SCAN+rVV10 would leave a gap of 1.69 eV, but what it does to this partly filled shell there needn't hold in HSE06.", "The remaining notes are on the crystal's structure and ground state.", "The ground state's moments on plutonium are the spins alone, without the orbital moments that spin–orbit coupling brings. The real moments on plutonium, and their order, may be quite different, or they may vanish.", "The magnetic order is undecided, since the runs disagree on how the lowest states rank.", "The magnetic order is in doubt, since the runs that ranked the orders may have filled the orbitals differently.", "An earlier run with moments ended about 16 meV per atom below the ground state that is given, in a state of the electrons that the final runs didn't find again. So the crystal's energy is probably too high by about that, and the differences between its magnetic orders are in doubt."]}, "run_times": {"this_property": ["HSE06 single point with band energies, with its SCF unconverged (12 atoms, 18 k-points, bands at 4 k-points, spin-polarised): 84 s on 16 vCPUs (AMD EPYC).", "HSE06 single point with band energies, 2 runs (12 atoms, 18 k-points, bands at 4 k-points, spin-polarised): 12 to 72 min each on 16 vCPUs (Intel Xeon).", "PBEsol+U single point, 2 runs (12 atoms, 8 k-points, spin-polarised): 35 s to 2.4 min each on 4 vCPUs (Intel Xeon).", "PBEsol+U search for the lowest filling of the orbitals (12 atoms, 8 k-points, spin-polarised, light settings): 7.7 min on 4 vCPUs (Intel Xeon).", "Together these used 24 vCPU-hours."]}}